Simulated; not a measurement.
{"material": "amorphous SiO₂/largely crystalline HfO₂ with an oxide layer of 75% Sn and 25% Tc", "family": "dipole layers between amorphous silica and largely crystalline hafnia", "design": {"dopant": "Tc", "codopant": "Sn", "share": 75}, "added_cations_1e14_per_cm2": {"Sn": 5.44, "Tc": 1.81}, "method": "Learned potentials made this structure. NEP89 quenched the two films, and PET-MAD relaxed them, and then, with every mass set to 25 u, melted the middle of the stack at 5000 K, held it at 3200 K for 4.5 ps, cooled it to 1400 K in 9 ps and then to 100 K, and relaxed it. r²SCAN at 500 eV (PAW, Γ point, dipole correction) then relaxed it for up to 12 steps, towards 0.12 eV/Å. Atoms tagged 0 stayed where the potentials put them, and those tagged 2 moved as one body. The undoped stacks' and crystalline oxides' values were calculated beforehand in the DFT code, with the same PAW files. A threshold shift is the vacuum step of a blank, which is the same stack with a layer of HfO₂, less this stack's. In trials with Tc alone, no chain of bonds joined the silica to the hafnia in 8 of 11 cells. The shift of such a cell is that of two separate faces with the oxide between them, and not of a bonded gate stack.", "check_against_measurements": "This method missed its check: for six elements, differences between mean shifts were 0.32 V off, where 0.25 was allowed and predicting no change gives 0.44. That supports a large change's direction, and not its size. The other quantities are unchecked. No measured shift was compared for Sn. No measured shift was compared for Tc.", "limits": "There is no silicon channel, gate metal or fixed charge, and the layer was put at the interface by hand. The potentials have no explicit long-range electrostatics. PET-MAD's energies favour large dipoles more than r²SCAN's do, so it probably exaggerates differences between layers. The slab's free faces can set its gap. The melt's height is fixed by an assumed volume for each oxide, which the added thickness mostly repeats.", "note": "This is one small glass. Its step scatters from glass to glass by 0.6 to 1.2 V, depending on the layer, so only the mean of many is a prediction. A state's shares are as the DFT code divides it among the atoms, and another division would give other shares.", "zero_of_the_shifts": "The blank only adds HfO₂ to HfO₂, which should shift nothing, yet its vacuum step lies 0.26 ± 0.05 V from that of the stack with no layer, for an unknown cause. So the zero of these shifts is unsure by about that much, and those from the blank were mostly more negative than the measured ones.", "threshold_shift_of_all_cells_V": {"mean": 0.016, "standard_error": 0.079, "cells": 110, "mean_from_the_stack_with_no_layer": 0.303}, "r2SCAN": {"vacuum_step_hafnia_less_silica_eV": -2.095, "slab_gap_eV": 0.622, "highest_filled_state_shares": {"O": 0.96, "Si": 0.04, "Hf": 0.0, "Sn": 0.0, "Tc": 0.0}, "lowest_empty_state_shares": {"O": 0.5, "Si": 0.0, "Hf": 0.02, "Sn": 0.01, "Tc": 0.47}, "threshold_shift_V": 0.744, "largest_force_left_eV_per_angstrom": 0.098, "dopants": {"Sn": {"effective_coordination_number": 4.09, "oxygen_bond_angstrom": 2.005, "share_of_its_oxygens_on_Si": 0.29, "share_of_its_oxygens_on_Hf": 0.52}, "Tc": {"effective_coordination_number": 3.92, "oxygen_bond_angstrom": 1.714, "share_of_its_oxygens_on_Si": 0.0, "share_of_its_oxygens_on_Hf": 0.5}}, "Si_O_Si_bridges": 45, "oxygens_on_one_Si": 7, "O_O_bonds": 1}, "structure_from_the_learned_potentials": {"cell_angstrom": [10.5, 10.5, 30.0], "elements": "O O O O Si O O Si O Si O Si O O O O O Si Si O O Si Si Si O Si O O O Si O O O Si Si O O O Si O Si O O Si O Si O O Si O O O O O Si O O O O O O Si O Si Si O O O Si O O Si O O Hf O O O O O Hf O Hf Hf O O O Hf Hf O Hf Hf O O Hf Hf O O O O O O O O O Hf O O Hf Hf O O O O O O O Hf O O O Hf Hf Hf O Hf Hf O O O Hf O O O Hf O O O Hf O Hf O Hf O O O Sn Tc O O Sn O O O O O O Sn O O O Sn O O O Tc O Sn O Sn O", "tags": "111010101100111010101010011111110101000001110000000000011001110011110001112212122212112122222111111122121221212212112121112111222212211221112122111111111111111111111111111", "positions_angstrom": [[3.556, 4.867, 9.058], [7.959, 8.255, 9.749], [9.843, 0.426, 11.64], [5.884, 2.443, 5.529], [0.523, 0.185, 10.632], [0.564, 1.267, 5.444], [6.747, 1.71, 12.008], [8.22, 1.629, 8.329], [8.445, 5.382, 10.438], [4.455, 4.769, 10.41], [4.979, 0.571, 7.295], [3.121, 4.092, 7.712], [7.706, 9.975, 11.622], [0.438, 9.377, 9.687], [8.157, 9.793, 16.37], [8.508, 2.124, 5.29], [9.674, 7.964, 11.885], [9.2, 8.319, 5.907], [1.569, 8.466, 8.99], [8.0, 7.351, 5.301], [5.471, 0.834, 9.891], [5.835, 0.018, 8.548], [8.178, 8.442, 11.361], [1.862, 1.843, 8.807], [3.276, 1.653, 5.661], [4.238, 8.133, 8.963], [8.321, 1.764, 9.944], [5.806, 5.666, 10.352], [8.944, 5.919, 9.183], [2.694, 6.802, 11.027], [7.153, 4.752, 12.517], [1.682, 7.017, 9.74], [7.012, 6.582, 7.578], [7.095, 5.801, 11.33], [3.934, 6.487, 6.199], [3.022, 9.203, 9.044], [9.583, 1.3, 7.526], [5.411, 6.386, 5.505], [4.66, 1.943, 6.479], [0.157, 7.94, 5.257], [6.974, 6.236, 5.976], [1.899, 0.169, 11.503], [2.942, 2.045, 9.996], [8.315, 1.074, 11.465], [1.915, 0.639, 7.715], [9.534, 1.0, 5.923], [1.792, 3.168, 7.844], [2.84, 7.321, 5.34], [8.152, 7.243, 8.538], [7.395, 0.229, 8.141], [2.162, 9.77, 5.454], [4.149, 7.168, 7.641], [7.429, 4.682, 5.658], [3.195, 5.057, 6.424], [1.643, 8.293, 5.837], [4.122, 1.415, 12.178], [4.074, 7.511, 10.468], [9.048, 9.944, 5.656], [7.467, 2.858, 7.571], [7.162, 7.312, 11.955], [5.072, 3.335, 10.776], [5.347, 1.8, 11.164], [4.41, 3.12, 7.568], [1.981, 0.748, 6.07], [2.629, 1.612, 11.577], [0.552, 1.534, 9.7], [5.602, 8.95, 8.771], [1.717, 2.691, 12.372], [7.337, 3.072, 5.963], [9.196, 7.953, 7.51], [1.437, 8.235, 7.434], [0.256, 6.957, 12.606], [1.802, 6.336, 19.927], [2.242, 1.017, 19.036], [2.218, 0.499, 24.315], [0.466, 6.898, 24.739], [7.519, 0.697, 20.96], [2.222, 9.746, 22.73], [6.841, 5.138, 18.92], [5.719, 9.753, 22.727], [9.217, 0.5, 24.313], [5.718, 7.226, 22.928], [9.196, 9.852, 20.615], [5.718, 0.503, 24.311], [9.166, 3.17, 19.128], [4.066, 4.972, 19.019], [5.718, 1.976, 22.921], [3.113, 4.44, 17.261], [7.469, 8.34, 23.211], [7.469, 4.457, 24.684], [5.718, 5.752, 24.316], [0.47, 3.085, 23.213], [3.97, 4.457, 24.687], [5.298, 4.86, 16.56], [7.118, 8.875, 17.835], [0.501, 2.072, 19.035], [5.629, 8.103, 19.161], [5.623, 2.602, 19.217], [9.524, 6.211, 19.985], [5.821, 9.155, 13.851], [0.468, 4.455, 24.684], [9.219, 7.221, 22.918], [9.868, 4.069, 14.583], [7.471, 6.9, 24.738], [7.554, 8.626, 21.112], [7.469, 3.09, 23.21], [2.218, 7.218, 22.925], [0.322, 1.535, 17.098], [3.967, 8.338, 23.215], [9.231, 4.466, 20.634], [7.469, 9.708, 24.686], [0.467, 9.705, 24.681], [7.388, 3.505, 21.003], [2.218, 1.968, 22.923], [3.773, 2.642, 17.056], [3.957, 8.582, 21.122], [3.966, 6.898, 24.743], [5.42, 4.317, 20.532], [9.22, 1.971, 22.923], [5.144, 6.531, 14.054], [3.87, 3.202, 21.108], [2.387, 4.551, 20.562], [3.968, 3.089, 23.212], [3.788, 7.127, 19.579], [6.07, 7.883, 16.339], [2.225, 10.111, 20.588], [2.218, 5.749, 24.316], [5.718, 4.504, 22.729], [3.968, 1.648, 24.739], [3.97, 9.707, 24.688], [7.517, 1.885, 19.415], [7.467, 1.65, 24.736], [9.216, 9.749, 22.728], [2.296, 8.71, 19.124], [5.796, 9.635, 20.619], [9.219, 4.498, 22.727], [0.468, 1.647, 24.742], [0.531, 3.557, 21.014], [0.271, 7.37, 18.988], [0.373, 8.63, 20.921], [9.218, 5.751, 24.31], [0.436, 0.696, 20.678], [0.469, 8.335, 23.21], [2.221, 4.497, 22.732], [3.432, 8.472, 15.128], [7.303, 2.949, 17.133], [4.169, 1.303, 18.444], [6.857, 4.604, 17.241], [4.229, 0.411, 20.298], [8.914, 2.446, 12.516], [0.227, 5.591, 15.549], [1.815, 7.406, 12.257], [0.045, 7.03, 14.219], [0.758, 8.938, 17.035], [4.145, 5.85, 21.15], [9.182, 0.652, 18.891], [4.173, 10.182, 17.257], [2.767, 8.831, 17.079], [3.315, 5.344, 11.453], [0.055, 6.283, 17.356], [3.308, 6.953, 17.533], [0.031, 3.596, 12.778], [2.021, 4.859, 15.696], [0.191, 5.407, 12.079], [7.976, 5.522, 16.362], [5.123, 8.009, 14.838], [6.516, 0.05, 18.711], [7.251, 3.154, 13.704], [8.993, 8.633, 18.744], [9.856, 10.347, 17.099], [1.752, 3.744, 18.709]]}, "structure_after_r2SCAN": {"cell_angstrom": [10.5, 10.5, 30.0], "elements": "O O O O Si O O Si O Si O Si O O O O O Si Si O O Si Si Si O Si O O O Si O O O Si Si O O O Si O Si O O Si O Si O O Si O O O O O Si O O O O O O Si O Si Si O O O Si O O Si O O Hf O O O O O Hf O Hf Hf O O O Hf Hf O Hf Hf O O Hf Hf O O O O O O O O O Hf O O Hf Hf O O O O O O O Hf O O O Hf Hf Hf O Hf Hf O O O Hf O O O Hf O O O Hf O Hf O Hf O O O Sn Tc O O Sn O O O O O O Sn O O O Sn O O O Tc O Sn O Sn O", "tags": "111010101100111010101010011111110101000001110000000000011001110011110001112212122212112122222111111122121221212212112121112111222212211221112122111111111111111111111111111", "positions_angstrom": [[3.565, 4.86, 9.06], [7.931, 8.252, 9.745], [9.84, 0.426, 11.644], [5.884, 2.443, 5.529], [0.515, 0.188, 10.628], [0.564, 1.267, 5.444], [6.744, 1.715, 11.996], [8.22, 1.629, 8.329], [8.451, 5.425, 10.486], [4.447, 4.777, 10.42], [4.979, 0.571, 7.295], [3.121, 4.092, 7.712], [7.7, 9.991, 11.607], [0.428, 9.389, 9.676], [8.05, 9.763, 16.145], [8.508, 2.124, 5.29], [9.668, 7.984, 11.844], [9.2, 8.319, 5.907], [1.56, 8.472, 8.986], [8.0, 7.351, 5.301], [5.477, 0.848, 9.885], [5.835, 0.018, 8.548], [8.163, 8.457, 11.345], [1.862, 1.843, 8.807], [3.276, 1.653, 5.661], [4.23, 8.133, 8.959], [8.328, 1.777, 9.937], [5.803, 5.671, 10.382], [8.93, 5.92, 9.2], [2.683, 6.802, 11.013], [7.16, 4.8, 12.568], [1.665, 7.02, 9.734], [7.012, 6.582, 7.578], [7.087, 5.827, 11.359], [3.934, 6.487, 6.199], [3.014, 9.202, 9.055], [9.583, 1.3, 7.526], [5.411, 6.386, 5.505], [4.66, 1.943, 6.479], [0.157, 7.94, 5.257], [6.974, 6.236, 5.976], [1.888, 0.162, 11.506], [2.948, 2.026, 9.991], [8.314, 1.08, 11.444], [1.915, 0.639, 7.715], [9.534, 1.0, 5.923], [1.792, 3.168, 7.844], [2.84, 7.321, 5.34], [8.152, 7.243, 8.538], [7.395, 0.229, 8.141], [2.162, 9.77, 5.454], [4.149, 7.168, 7.641], [7.429, 4.682, 5.658], [3.195, 5.057, 6.424], [1.643, 8.293, 5.837], [4.119, 1.393, 12.169], [4.064, 7.507, 10.464], [9.048, 9.944, 5.656], [7.467, 2.858, 7.571], [7.152, 7.345, 11.977], [5.054, 3.344, 10.814], [5.339, 1.801, 11.162], [4.41, 3.12, 7.568], [1.981, 0.748, 6.07], [2.629, 1.6, 11.569], [0.554, 1.543, 9.71], [5.59, 8.957, 8.781], [1.722, 2.691, 12.361], [7.337, 3.072, 5.963], [9.196, 7.953, 7.51], [1.437, 8.235, 7.434], [0.249, 6.982, 12.554], [1.712, 6.299, 19.739], [2.17, 0.979, 18.839], [2.122, 0.452, 24.109], [0.37, 6.851, 24.533], [7.431, 0.654, 20.742], [2.126, 9.699, 22.524], [6.711, 5.121, 18.711], [5.623, 9.706, 22.521], [9.121, 0.453, 24.107], [5.623, 7.179, 22.722], [9.088, 9.802, 20.402], [5.622, 0.456, 24.105], [9.093, 3.12, 18.932], [3.966, 4.934, 18.812], [5.622, 1.929, 22.715], [3.064, 4.35, 17.06], [7.374, 8.293, 23.005], [7.373, 4.41, 24.478], [5.622, 5.705, 24.11], [0.374, 3.038, 23.007], [3.874, 4.41, 24.481], [5.199, 4.838, 16.351], [6.994, 8.844, 17.595], [0.42, 2.019, 18.813], [5.54, 8.064, 18.936], [5.53, 2.551, 19.025], [9.406, 6.164, 19.81], [5.567, 9.296, 13.601], [0.373, 4.408, 24.478], [9.123, 7.174, 22.712], [9.842, 4.036, 14.5], [7.376, 6.853, 24.532], [7.448, 8.579, 20.907], [7.373, 3.043, 23.004], [2.123, 7.171, 22.719], [0.249, 1.47, 16.876], [3.871, 8.291, 23.009], [9.145, 4.411, 20.436], [7.373, 9.66, 24.48], [0.371, 9.658, 24.475], [7.298, 3.465, 20.792], [2.123, 1.921, 22.717], [3.73, 2.564, 16.843], [3.867, 8.53, 20.914], [3.87, 6.851, 24.537], [5.324, 4.271, 20.334], [9.124, 1.924, 22.717], [4.951, 6.666, 13.722], [3.773, 3.164, 20.899], [2.287, 4.507, 20.358], [3.872, 3.042, 23.006], [3.691, 7.083, 19.367], [5.924, 7.932, 16.046], [2.14, 10.079, 20.39], [2.122, 5.702, 24.11], [5.622, 4.457, 22.523], [3.872, 1.601, 24.533], [3.874, 9.66, 24.482], [7.43, 1.847, 19.2], [7.372, 1.603, 24.53], [9.12, 9.702, 22.522], [2.197, 8.681, 18.934], [5.699, 9.577, 20.409], [9.124, 4.451, 22.521], [0.372, 1.6, 24.536], [0.445, 3.511, 20.812], [0.16, 7.325, 18.831], [0.264, 8.582, 20.722], [9.122, 5.704, 24.104], [0.334, 0.644, 20.451], [0.374, 8.288, 23.004], [2.125, 4.45, 22.526], [3.247, 8.5, 14.934], [7.228, 2.948, 17.0], [4.104, 1.24, 18.245], [6.761, 4.599, 17.036], [4.137, 0.368, 20.111], [8.91, 2.46, 12.472], [0.194, 5.573, 15.417], [1.811, 7.432, 12.239], [0.006, 7.061, 14.164], [0.638, 8.897, 16.87], [4.058, 5.804, 20.938], [9.085, 0.606, 18.664], [4.07, 10.125, 17.063], [2.639, 8.804, 16.898], [3.291, 5.345, 11.451], [-0.023, 6.204, 17.23], [3.213, 6.939, 17.335], [0.028, 3.596, 12.695], [1.984, 4.827, 15.509], [0.217, 5.421, 12.05], [7.882, 5.547, 16.2], [4.938, 8.101, 14.572], [6.406, 0.014, 18.493], [7.25, 3.144, 13.66], [8.861, 8.59, 18.544], [9.746, 10.309, 16.872], [1.678, 3.683, 18.5]]}, "run_times": ["melt and quench of 2 cells with the learned potential PET-MAD, 64 runs (171 atoms): 4,347 to 7,940 s each on 4 vCPUs (AMD EPYC).", "r²SCAN relaxation, 126 runs (171 atoms): 133 to 1,594 s each on 16 vCPUs (AMD EPYC, Intel Xeon).", "HSE06 single point, 4 runs (171 atoms): 742 to 1,314 s each on 16 vCPUs (AMD EPYC)."]}